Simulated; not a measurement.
{"formula": "KPb2LaSe4", "space_group": "P2/m", "property": "relaxed structure and formation energy", "method": {"name": "r²SCAN+rVV10", "program": "dft"}, "notes": ["A learned potential took the relaxation's first steps, and DFT finished it. No distortion of lower symmetry was looked for, except any that an order of spins or orbitals brings, so the crystal may be unstable against one.", "The values with spin–orbit coupling rest on a further run, with no atom moved. All the others leave it out. In our tests on four compounds of Pb, formation energies lay 0.12 eV per atom below measured enthalpies on average without the coupling, and 0.03 below with it.", "The hull is built from a list of measured and predicted phases of these elements, in the same method. Most of those were relaxed by a learned potential and then loosely by DFT, which in a few left the potential's cell as it was.", "Without spin–orbit coupling, which lowers free atoms of Tl, Pb, Bi and Po, the cohesive energy is too high.", "A label such as Pb1 counts that element's sites, in the structure's order.", "The formation energy is relative to bcc K, fcc Pb, double hcp La and trigonal Se.", "Our list of phases has no other structure of this formula, so none was compared.", "Without spin–orbit coupling, the gap in r²SCAN+rVV10 of a compound of Pb, Bi or Po can be far wider than the real one, as it is in PbTe and Bi₂Te₃.", "With spin–orbit coupling a gap in r²SCAN+rVV10 is usually too narrow, so it needn't be nearer the real one than the gap without."], "values": {"formation_energy_eV_per_atom": -1.326, "energy_above_hull_meV_per_atom": 57, "cohesive_energy_eV_per_atom": 4.1, "band_gap_eV": 1.6, "gap_is_direct": true, "least_direct_gap_eV": 1.6, "density_g_per_cm3": 6.31, "volume_Å3_per_atom": 29.89, "magnetic_order": "none", "formation_energy_with_spin_orbit_eV_per_atom": -1.267, "band_gap_with_spin_orbit_eV": 1.09, "least_direct_gap_with_spin_orbit_eV": 1.09, "dimensions_of_bonding": 3, "is_polar": false, "nearest_neighbours_Å": {"La–Se": 3.0, "Pb–Se": 3.03, "K–Se": 3.13}, "neighbours": {"K": "6 Se (2 at 3.13 and 4 at 3.18 Å) [KSe₆ octahedron]", "Pb1": "6 Se (2 at 3.16 and 4 at 3.17 Å) [PbSe₆ octahedron]", "Pb2": "6 Se (2 at 3.03 and 4 at 3.05 Å) [PbSe₆ octahedron]", "La": "6 Se (2 at 3.00 and 4 at 3.06 Å) [LaSe₆ octahedron]", "Se1": "3 Pb (1 at 3.03 and 2 at 3.17 Å), 2 La at 3.06 Å and 1 K at 3.13 Å", "Se2": "1 La at 3.00 Å, 3 Pb (2 at 3.05 and 1 at 3.16 Å) and 2 K at 3.18 Å"}, "lowest_mixture_of_other_formulas": [{"formula": "PbSe", "space_group": "Fm-3m", "share_of_atoms": 0.5, "formation_energy_eV_per_atom": -0.669, "structure_is_from": "the Materials Project"}, {"formula": "KLaSe2", "space_group": "R-3m", "share_of_atoms": 0.5, "formation_energy_eV_per_atom": -2.097, "structure_is_by_analogy": true}], "energy_above_that_mixture_meV_per_atom": 57}, "structure": {"cell": {"a": 7.6, "b": 4.383, "c": 7.575, "beta": 108.61}, "sites": [["K", "1a", 0, 0, 0], ["Pb", "1e", 0.5, 0.5, 0], ["Pb", "1g", 0.5, 0, 0.5], ["La", "1f", 0, 0.5, 0.5], ["Se", "2m", 0.2455, 0, 0.7376], ["Se", "2n", 0.2539, 0.5, 0.2674]], "relaxed_in": "r²SCAN+rVV10", "before_relaxation": {"source": "a calculated one from the Alexandria database", "space_group": "P2/m", "cell": {"a": 7.658, "b": 4.426, "c": 7.666, "beta": 108.55}, "sites": [["K", "1a", 0, 0, 0], ["Pb", "1e", 0.5, 0.5, 0], ["Pb", "1g", 0.5, 0, 0.5], ["La", "1f", 0, 0.5, 0.5], ["Se", "2m", 0.2442, 0, 0.7353], ["Se", "2n", 0.2531, 0.5, 0.2698]]}}, "notes_on_the_results": {"notes": ["Through its 6 Se, Pb1 shares edges with 6 Pb and 2 La, and corners with 6 La. Through its 6 Se, Pb2 shares edges with 6 Pb and 4 La. Through its 6 Se, La shares edges with 6 Pb and 2 La, and corners with 6 Pb. That count leaves out K.", "No moments survive from a start with parallel spins.", "The band gap is direct, at the zone-boundary point k = (0.5, 0, 0). Here k is in the reciprocal axes of the conventional cell."], "on_the_method": {"known_error": "On compounds with a large volume per atom in our tests, it missed measured formation enthalpies by 0.06 eV per atom and volumes by 1.7% on average. Its competing phases and elements may have used any of our builds. Put on one zero, their energies agreed within 0.13 meV per atom in nine of ten, but about one magnetic run in fifty ended in another state."}}, "run_times": {"relaxation_and_ground_state": ["The learned potential PET-MAD, first guess at the structure, which DFT may not use (8 atoms): 10 s on 4 vCPUs (AMD EPYC).", "r²SCAN+rVV10 single point, 2 runs (8 atoms): 8 s (32 k-points) and 21 s (36 k-points, spin-polarised) on 4 vCPUs (Intel Xeon).", "r²SCAN+rVV10 relaxation (8 atoms, 36 k-points, 6 steps): 26 s on 4 vCPUs (Intel Xeon).", "r²SCAN+rVV10 relaxation (8 atoms, 144 k-points, 4 steps): 13 s on 16 vCPUs (Intel Xeon).", "r²SCAN+rVV10 single point with band energies (8 atoms, 36 k-points, bands at 109 k-points): 7 s on 16 vCPUs (Intel Xeon).", "r²SCAN+rVV10 single point with band energies (8 atoms, 36 k-points, bands at 23 k-points): 15 s on 4 vCPUs (Intel Xeon).", "r²SCAN+rVV10+SOC single point with band energies, 2 runs (8 atoms, 32 k-points): 10 s (bands at 13 k-points) and 12 s (with a search for the band edges over many further k-points) on 16 vCPUs (Intel Xeon).", "Together these used 17 vCPU-minutes."]}}